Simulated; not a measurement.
{"formula": "V2OF5", "space_group": "P1", "property": "magnetic ground state among collinear orders", "method": {"name": "r²SCAN+U (U = 1 eV on V)", "program": "dft", "known_error": "On oxides and halides with a U in our tests, it told rightly whether a magnet has a net moment or is an antiferromagnet in 158 of 184, missed measured ordered moments by 0.3 μB on average, and gave an order to 10 of 11 that really have none. Its competing phases and elements may have used any of our builds. Put on one zero, their energies agreed within 0.13 meV per atom in nine of ten, but about one magnetic run in fifty ended in another state."}, "notes": ["The moments are spins alone, and a site's is that within a sphere whose radius is about 0.4 of its atom's shortest bond.", "A label such as V1 counts that element's sites, in the structure's order.", "In our tests on five chlorides and bromides, the gap in r²SCAN with a U was up to 1.5 eV too narrow. We have tested no fluoride, whose gap may be several eV too narrow."], "caution": "Some of these results are doubtful; see the notes after them.", "values": {"magnetic_order": "ferromagnetic", "kind_of_order_is_decided_in_this_method": false, "net_moment_μB_per_formula_unit": 3.0, "magnetisation_T": 0.35, "site_moments_μB": {"V1": 1.45, "V2": 0.88, "V3": 0.88, "V4": 1.45, "V5": 0.91, "V6": 0.88, "V7": 1.43, "V8": 1.45, "O1": -0.18, "O2": -0.18, "O3": -0.19, "O4": -0.18}, "list_of_orders": [{"order": "spins opposed in none of the V5–V7 pairs at 3.47 Å, none of the V6–V8 pairs at 3.48 Å, none of the V1–V3 pairs at 3.49 Å, all of the V2–V8 pairs at 3.67 Å, none of the V4–V5 pairs at 3.69 Å and none of the V3–V6 pairs at 3.71 Å", "energy_meV_per_magnetic_atom": 0.0}, {"order": "parallel spins", "energy_meV_per_magnetic_atom": 0}, {"order": "spins opposed in none of the V5–V7 pairs at 3.47 Å, none of the V6–V8 pairs at 3.48 Å, none of the V1–V3 pairs at 3.49 Å, all of the V2–V8 pairs at 3.67 Å, none of the V4–V5 pairs at 3.69 Å and all of the V3–V6 pairs at 3.71 Å", "energy_meV_per_magnetic_atom": 0.0}, {"order": "spins opposed in all of the V5–V7 pairs at 3.47 Å, all of the V6–V8 pairs at 3.48 Å, all of the V1–V3 pairs at 3.49 Å, all of the V2–V8 pairs at 3.67 Å, all of the V4–V5 pairs at 3.69 Å and all of the V3–V6 pairs at 3.71 Å", "energy_meV_per_magnetic_atom": 60}]}, "structure": {"cell": {"a": 5.147, "b": 5.322, "c": 16.953, "alpha": 88.31, "beta": 81.4, "gamma": 61.01}, "sites": [["V", "1a", 0, 0, 0], ["V", "1a", -0.0059, 0.4703, 0.5022], ["V", "1a", 0.2274, 0.4091, 0.12], ["V", "1a", 0.2415, 0.8772, 0.6216], ["V", "1a", 0.4966, 0.2289, 0.7524], ["V", "1a", 0.4992, 0.7697, 0.256], ["V", "1a", 0.7437, 0.6389, 0.8707], ["V", "1a", 0.7411, 0.1187, 0.3726], ["O", "1a", 0.0355, 0.1976, 0.5564], ["O", "1a", 0.0491, 0.6809, 0.065], ["O", "1a", 0.533, 0.9568, 0.8089], ["O", "1a", 0.5633, 0.9164, 0.3294], ["F", "1a", 0.0698, 0.1679, 0.0866], ["F", "1a", 0.0575, 0.6735, 0.586], ["F", "1a", 0.0668, 0.4656, 0.7806], ["F", "1a", 0.0634, 0.9579, 0.2844], ["F", "1a", 0.4216, 0.3052, 0.4611], ["F", "1a", 0.4271, 0.7972, 0.9614], ["F", "1a", 0.4316, 0.5746, 0.1664], ["F", "1a", 0.4286, 0.0809, 0.6583], ["F", "1a", 0.4641, 0.057, 0.1806], ["F", "1a", 0.4713, 0.5474, 0.6857], ["F", "1a", 0.5129, 0.4393, 0.3117], ["F", "1a", 0.5547, 0.4326, 0.8354], ["F", "1a", 0.5774, 0.2124, 0.0358], ["F", "1a", 0.5638, 0.7118, 0.5328], ["F", "1a", 0.9296, 0.3418, 0.4069], ["F", "1a", 0.926, 0.046, 0.7111], ["F", "1a", 0.9231, 0.5279, 0.2133], ["F", "1a", 0.9326, 0.8416, 0.9102], ["F", "1a", 0.9592, 0.8139, 0.4383], ["F", "1a", 0.9745, 0.3223, 0.9334]], "relaxed_in": "r²SCAN+U (U = 1 eV on V)", "starting_structure": "a calculated one from the Materials Project"}, "ground_state": {"method": "r²SCAN+U", "program": "dft", "energy_above_hull_meV_per_atom": 1}, "notes_on_the_results": {"notes": ["By their coarse meshes of k-points, the list's energies can be several meV off.", "The magnetic order is undecided, since the lowest states are too close to rank with confidence. One of them has opposed spins and no net moment, and the values are for another. The pairs that O or F bridges at over 140° are V–O–V at 3.48 Å (153 to 156°); and V–F–V at 3.67 to 3.84 Å (143 to 154°).", "This is the lowest state found from 51 collinear starts. The list's distances and energies, per V, are from rougher runs with fewer k-points, on the structure relaxed from parallel spins. In the rougher runs, an opposed order at +2.4 meV per V has a gap in r²SCAN+U that is 0.19 eV wider than parallel spins'. The list leaves out further states, from 0.0 up.", "The electrons with a U may settle in several states, and this is the lowest that a search found in this cell."]}}